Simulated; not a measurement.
{"fragment": "EtCp", "formula": "C7H9", "abbreviations": {"EtCp": "ethylcyclopentadienyl, C7H9"}, "face": "Ni₂Al₃(10-11)", "about": "Part of a network of reactions for the thermal atomic layer deposition of Ni2Al3 on itself. The slab was cut from the crystal at rev-vdW-DF2's lattice (a = 4.023, c = 4.895 Å), and is 8.5 Å thick, with its lowest 56% of atoms held and Al outermost. In rev-vdW-DF2 it had the lowest surface energy of 27 endings of 9 low-index faces that aren't polar, each in its smallest cell, at chemical potentials midway between those of the film's equilibria with its two neighbouring solids. In rev-vdW-DF2's tests of this slab with Cl, CO and an adatom, a finer k-mesh than the energies' moved an energy of adsorption by up to 0.01 eV (0.9%), a wider cell (where the site was the same) by 0.01 eV (0.9%), and more held layers by 0.04 eV (2.9%), where the percentages are of those energies' mean size.", "method": "Plane-wave PAW DFT. rev-vdW-DF2 made the structures and vibrations, from starts that learned potentials proposed, and r²SCAN+rVV10, optB88-vdW and RPBE are single points on those structures. optB88-vdW is close kin to rev-vdW-DF2, so their agreement shows little, and RPBE has no dispersion, so it binds large fragments too weakly. A star marks what is adsorbed. Each fragment is alone in its cell on a clean face, where a film that grows is crowded and rough. Energies are electronic, with no zero-point energy unless they say so. The slab is Al60Ni30, with its lowest 50 atoms held, in a cell of 1.21 nm² by 27.5 Å, with a dipole correction. Its k-mesh is 2×2 shifted for structures and 3×3 for energies, which are extrapolated from a Gaussian smearing of 0.2 eV. Each energy had a search for lower electronic states. rev-vdW-DF2's also tested for a magnet, and the other methods have spin only where it found one. Free molecules and solids were relaxed in rev-vdW-DF2 too, in cells and meshes of their own, and each method has one cutoff for them and the slab. Atoms count as bonded within 1.22 times the sum of their covalent radii plus 0.1 Å, and hollows of different stacking aren't told apart. Wavenumbers are with the slab held still, so by the reduced mass the stretch of a bond to one of its atoms is too low, by up to about half where that atom is much the lighter.", "search": "The learned potential PET-MAD relaxed 112 starts, which were made by docking it at random sites. It then tried 96 changes to the lowest. Another learned potential relaxed 144 more starts. DFT relaxed 6 of the proposed structures.", "known_errors": ["Against 9 binding energies of H, O and small molecules on Ru, Rh and Ir, derived from measurements, the mean absolute error was 0.33 eV (29% of the mean size) in rev-vdW-DF2, 0.49 (43%) in r²SCAN+rVV10, 0.33 (29%) in optB88-vdW and 0.29 (25%) in RPBE. In rev-vdW-DF2, all of them were too strong. RPBE's error is mostly that of NH₃ and two alkanes, which it binds too weakly or not at all. In rev-vdW-DF2, 7 differences between them of over 0.2 eV (0.61 on average) were 25% off, and 100% had the right sign. So rev-vdW-DF2 missed our pass mark (0.2 eV and 25%, with differences under 50% off and 85% right in sign). Trends between faces are barely tested. No measured case had a halogen, a precursor or a large ligand, or was on Mo or a compound.", "A random 75 early fragments were searched again, about three times as hard and from another seed. In rev-vdW-DF2 that found a state over 0.1 eV lower (3% of a mean formation energy) in 6 of them, by at most 0.8 eV. The larger ones among them had had about 50 to 65 starts on PET-MAD, where later ones have 112."], "formation_energy_eV": {"reaction": "7 CH4(g) → (EtCp)* + 9.5 H2(g)", "rev-vdW-DF2": 5.29, "r²SCAN+rVV10": 6.17, "optB88-vdW": 5.18, "RPBE": 7.31, "range": "2.13 eV, 36% of their mean size (0.99 eV without RPBE)", "signs": "agree"}, "in_rev-vdW-DF2": {"bonded": "C to 1 Al (×3)", "bonds_to_the_slab_Å": {"C11–Al(s)": [2.06], "C13–Al(s)": [2.04], "C15–Al(s)": [2.09]}, "own_bonds_Å": {"C1–C5": 1.53, "C5–C8": 1.5, "C8–C9": 1.38, "C9–C11": 1.49, "C11–C13": 1.56, "C8–C15": 1.48, "C13–C15": 1.55}, "bader_charge_e": -1.93, "bader_charges_e": {"C1": 0.02, "C5": 0.04, "C8": -0.08, "C9": -0.2, "C11": -0.56, "C13": -0.58, "C15": -0.54}, "work_function_eV": {"clean": 3.87, "with_it": 3.69}, "largest_move_of_a_slab_atom_Å": 0.35, "poses_and_their_eV_above_it_on_the_structures_mesh": [["C to 1 Al (×3)", 0.0], ["C to 1 Al (×3)", 0.04], ["C to 1 Al (×4)", 0.06], ["C to 1 Al (×3)", 0.08], ["C to 1 Al (×4)", 0.09]], "structure_Å": "C1 0.00 0.00 3.54; H2 0.99 0.19 3.97; H3 -0.76 0.34 4.26; H4 -0.10 0.63 2.63; C5 -0.17 -1.48 3.21; H6 0.66 -1.82 2.55; H7 -0.06 -2.09 4.13; C8 -1.47 -1.88 2.59; C9 -2.60 -1.10 2.46; H10 -2.66 -0.05 2.77; C11 -3.80 -1.89 2.07; H12 -4.65 -1.74 2.75; C13 -3.29 -3.37 2.03; H14 -3.70 -3.95 2.87; C15 -1.74 -3.26 2.14; H16 -1.26 -4.03 2.75; Al(s) -4.40 -1.36 0.17; Al(s) -3.77 -4.17 0.22; Al(s) -0.99 -3.41 0.19"}, "run_times": ["a search for a fragment's poses with the learned potential PET-MAD (106 atoms): 965 s on 16 vCPUs (AMD EPYC).", "relaxations with a learned potential, and not DFT (106 atoms): 10 s on one shared H100.", "rev-vdW-DF2 relaxation of a slab, 7 runs (90 to 106 atoms): 31 to 282 s each on 16 vCPUs (AMD EPYC, Intel Xeon).", "rev-vdW-DF2 single point on a slab, with a search for lower electronic states, 4 runs (90 to 106 atoms): 22 to 587 s each on 16 vCPUs (AMD EPYC, Intel Xeon).", "r²SCAN+rVV10 single point on a slab, with a search for lower electronic states, 2 runs (90 to 106 atoms): 209 to 426 s each on 16 vCPUs (Intel Xeon).", "optB88-vdW single point on a slab, with a search for lower electronic states, 2 runs (90 to 106 atoms): 123 to 134 s each on 16 vCPUs (Intel Xeon).", "RPBE single point on a slab, with a search for lower electronic states, 2 runs (90 to 106 atoms): 140 to 205 s each on 16 vCPUs (Intel Xeon).", "rev-vdW-DF2 force constants of an adsorbate by finite differences in the DFT code, 3 runs (106 atoms): 599 to 969 s each on 16 vCPUs (AMD EPYC, Intel Xeon)."]}